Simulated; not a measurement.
{"formula": "Fr2NpO4", "space_group": "I4/mmm", "property": "magnetic ordering temperature, exchange couplings and magnons", "method": {"name": "r²SCAN+U (U = 1 eV on Np) fit to collinear orders' energies, with a classical Monte Carlo", "program": "The DFT code and UppASD 6.0.2", "known_error": "Our tests had too few crystals with such spins to give its error."}, "notes": ["The couplings are from the energies of collinear orders, with the relaxed crystal held. 14 runs were made, in cells of up to 28 atoms. The k-meshes have 16 to 36 points.", "The Curie–Weiss temperature is much rougher than an ordering temperature, and can have the wrong sign where couplings compete.", "With the same couplings, quantum spins S would have mean-field and Curie–Weiss temperatures (S + 1)/S times as large as these classical ones.", "With a U the couplings and magnons may still be too strong. Classical spins order too low, which can hide that in the temperature.", "The remaining notes are on the crystal's structure and ground state.", "Nearly all the compounds of Fr from which the hull is built are copies of like elements' compounds, so a missing competing phase is likelier than usual.", "The ground state's moments on neptunium are the spins alone, without the orbital moments that spin–orbit coupling brings. The real moments on neptunium, and their order, may be quite different, or they may vanish.", "With spin–orbit coupling a gap in r²SCAN+U is usually too narrow, so it needn't be nearer the real one than the gap without.", "r²SCAN+U can choose the wrong magnetic order, or give one to a crystal that really has none."], "caution": "Some of these results are doubtful; see the notes after them.", "structure": {"cell": {"a": 4.4, "c": 15.528}, "sites": [["Fr", "4e", 0, 0, 0.3458], ["Np", "2a", 0, 0, 0], ["O", "4c", 0, 0.5, 0], ["O", "4e", 0, 0, 0.1218]], "relaxed_in": "r²SCAN+U (U = 1 eV on Np)", "starting_structure": "a guess, made by putting other elements into another crystal's structure, with its cell estimated from like compounds, by learned potentials and a fit to DFT's volumes"}, "values": {"neel_temperature_K": null}, "ground_state": {"method": "r²SCAN+U", "program": "dft", "energy_above_hull_meV_per_atom": 0, "magnetic_order": "antiferromagnetic"}, "notes_on_the_results": {"notes": ["Because of the f moments of Np, none of the figures below is given as a value.", "They are fitted to E = −Σ J e·e over pairs of unit vectors, so a positive J favours parallel spins. There are 4 couplings, out to 8.8 Å, which take in those of longer bonds. The fit misses the energies by 0.00 meV per spin, where those energies span 13 meV per spin. The spins are Np 1.0 μB, by the orders' net moments. Spin–orbit coupling is left out, and the functional describes the f moments of Np badly, so what follows may be far from the truth.", "The chief couplings in meV, each with the first atom's number of such neighbours and how their spins lie: Np–Np −3.22 (4 at 4.40 Å, opposed), +0.03 (4 at 6.22 Å, parallel), 0.00 (8 at 8.36 Å, half opposed), −0.03 (4 at 8.80 Å, parallel).", "All of one atom's couplings add up to: Np +12.9 meV. In such a sum each counts as positive where it favours this order. In the model, parallel spins lie 13 meV per spin above this order, with the structure held.", "In the model this order is stable against every small turn, so no spiral, canting or other order lies lower.", "In a classical Monte Carlo (UppASD) it orders at 21 K, against 50 K in mean field. In one direction its order has next to no stiffness, since its layers or chains are hardly coupled or since couplings cancel, and a lone layer or chain of such spins never quite orders. So the Monte Carlo's figure is only an estimate: the temperature at which the order spreads across the finite sample that was simulated, or across one of its layers. Whether and where the real crystal orders would depend on its anisotropy and on quantum fluctuations, which are left out. The Curie–Weiss temperature is −50 K for these classical spins.", "Magnons, by UppASD's linear spin-wave theory without anisotropy: their band is 26 meV wide, and long waves travel at 12 km/s in the fastest direction. The long waves' speed in the slowest direction couldn't be settled."]}, "run_times": {"this_property": ["r²SCAN+U single point, 8 runs (spin-polarised): from 38 s (14 atoms, 32 k-points) to 3.4 min (28 atoms, 16 k-points) on 4 vCPUs (Intel Xeon), summing to 12 min.", "r²SCAN+U single point, 6 runs (28 atoms, spin-polarised): from 40 s (18 k-points) to 87 s (24 k-points) on 16 vCPUs (Intel Xeon), summing to 6.2 min.", "UppASD, classical Heisenberg Monte Carlo temperature scan with the model's ground state and spin waves (2 spins and 20 couplings per cell, supercells of some thousands of spins): 24 s on 16 vCPUs (AMD EPYC).", "Together these used 2.6 vCPU-hours."]}}